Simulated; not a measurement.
{"formula": "IrSi64", "space_group": "R-3m", "property": "Bader charges", "method": {"name": "r²SCAN, with Bader's analysis of the density", "program": "our DFT code", "known_error": "In our tests on over 100 crystals, our DFT code's and VASP's mean charges of an element differed by 0.01 e in the median, and by about 0.3 e at most, in perchlorates, where our DFT code's match a calculation with all the electrons."}, "notes": ["Sites are numbered by element in the order of the structure's list, and are given only where an element's atoms differ by 0.05 e or more.", "A Bader charge is not an oxidation state: in a salt it's usually smaller, and in an alloy it also counts how the atoms share the space.", "Our own script averages the atoms' charges, and gives any maximum of the density on a bond between two like atoms of a non-metal or metalloid to those atoms.", "Electrons between the atoms, as in an electride, count as an atom's unless the density has a maximum there.", "The values leave out spin–orbit coupling."], "structure": {"cell": {"a": 15.427, "c": 18.962}, "sites": [["Ir", "3a", 0, 0, 0], ["Si", "6c", 0, 0, 0.185], ["Si", "6c", 0, 0, 0.3105], ["Si", "18h", 0.083, 0.917, 0.3538], ["Si", "18h", 0.0831, 0.9169, 0.4785], ["Si", "18h", 0.0846, 0.9154, 0.8526], ["Si", "18h", 0.0873, 0.9127, 0.9761], ["Si", "18h", 0.1659, 0.8341, 0.6428], ["Si", "18h", 0.1664, 0.8336, 0.1482], ["Si", "36i", 0.0002, 0.2501, 0.6867], ["Si", "36i", 0.0006, 0.251, 0.8109]], "relaxed_in": "r²SCAN", "starting_structure": "a calculated one from the Open Quantum Materials Database"}, "values": {"mean_charges_e": {"Ir": -1.63, "Si": 0.03}, "charges_of_unlike_sites_e": {"Si1": 0.05, "Si2": -0.02, "Si3": -0.01, "Si4": 0.0, "Si5": 0.03, "Si6": 0.14, "Si7": 0.08, "Si8": 0.01, "Si9": 0.0, "Si10": 0.0}, "mean_basin_volumes_Å3": {"Ir": 23.4, "Si": 20.0}}, "ground_state": {"method": "r²SCAN", "program": "our DFT code", "energy_above_hull_meV_per_atom": 58, "magnetic_order": "none"}, "notes_on_the_results": {"notes": ["The remaining notes are on the crystal's structure and ground state.", "The ground state's Fermi level lies about 0.1 eV below a gap of about 0.4 eV, with 1 hole between them for every 65 atoms."]}, "run_times": {"this_property": ["Our DFT code, r²SCAN single point with Bader charges (65 atoms, 196 k-points): 86 s on 16 vCPUs (AMD EPYC)."]}}